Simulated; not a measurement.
{"formula": "Fe2BP3O12", "space_group": "P6_3/m", "property": "vacancy", "of": {"defect": "B vacancy", "charge": 0}, "method": {"name": "r²SCAN+U (U = 2.5 eV on Fe) supercell, relaxed in a fixed cell", "program": "dft", "known_error": ""}, "notes": ["It is in an antiferromagnetic supercell of 108 atoms that repeats every 11.0 Å.", "In the compound the chemical potential of B is at most its element's, and wherever it is lower, the vacancy costs less by as much.", "Only the neutral defect was calculated, though in a crystal with a gap a charged one may cost less.", "The remaining notes are on the crystal's structure and ground state.", "In our tests on oxides, the gap in r²SCAN with a U missed measured ones by 0.5 eV on average, and was about as often too wide as too narrow.", "r²SCAN+U can choose the wrong magnetic order, or give one to a crystal that really has none."], "structure": {"cell": {"a": 8.037, "c": 7.44}, "sites": [["Fe", "4f", "1/3", "2/3", 0.0485], ["B", "2a", 0, 0, 0.25], ["P", "6h", 0.3601, 0.0452, 0.25], ["O", "6h", 0.0577, 0.1903, 0.25], ["O", "6h", 0.1251, 0.5219, 0.25], ["O", "12i", 0.1629, 0.7298, 0.5798]], "relaxed_in": "r²SCAN+U (U = 2.5 eV on Fe)", "starting_structure": "a measured one from the Crystallography Open Database"}, "values": {"formation_energy_with_its_atom_put_in_its_element_eV": 10.41, "element_as": "α-rhombohedral B (space group R-3m)", "change_of_net_moment_muB": 1.0}, "ground_state": {"method": "r²SCAN+U", "program": "dft", "energy_above_hull_meV_per_atom": 0, "magnetic_order": "antiferromagnetic"}, "notes_on_the_results": {"notes": ["Relaxing moves the nearest atoms: 3 O by between 0.52 Å inwards and 0.24 Å outwards. The distances that shorten by 0.4 Å or more, to under 3.6 Å, are 1 O–O from 2.35 to 1.50 Å, 1 O–P from 3.18 to 2.53 Å, 1 O–P from 3.91 to 2.90 Å and 2 O–O from 3.38 to 2.89 Å.", "The crystal's gap in r²SCAN+U is 2.99 eV, and the vacancy leaves 2.0 electrons in it, about 0.3 eV above the valence band, and 1.0 empty states in it, about 1.6 eV above the valence band.", "If B's charge in the crystal is +3, as was assumed, its vacancy leaves three holes. A U can hold them on single atoms, so relaxations were started with them on chosen atoms, and with none chosen. In the lowest, no single atom with a U takes up much of them. Every start ended in that state. No start put a lone hole on a single anion. Other placements may be lower.", "A learned potential (PET-OMat) gave DFT its first guess. It also pushed the atoms around this vacancy to look for other minima, and the lowest that it reached in that way led DFT to the form that counts. Such a search can miss a still lower one. Two further starting structures for DFT had a new bond between two of the vacancy's anions, or one anion moved into the empty site. Those gave no clearly lower form. Also relaxed: the same site from its first guess, 0.25 eV higher (its largest move is O's 0.06 Å); the same site from a starting structure with an anion in the empty site, 1.39 eV higher (its largest move is O's 2.19 Å, its shortest new contact is O–O at 1.42 Å and its highest filled level lies about 1.7 eV above the valence band)."]}, "run_times": {"this_property": ["The learned potential PET-OMat, relaxations of a supercell with a vacancy (107 atoms, 1 defect position): 1.7 min on 16 vCPUs (AMD EPYC).", "r²SCAN+U relaxation in a fixed cell, 9 runs (9 k-points, spin-polarised): from 1.9 min (107 atoms, 6 steps) to 7.1 min (107 atoms, 15 steps) on 16 vCPUs, summing to 37 min.", "r²SCAN+U single point, 3 runs (spin-polarised): from 11 s (36 atoms, 3×3×3 k-mesh) to 7.5 min (107 atoms, 3×3×3 k-mesh) on 16 vCPUs, summing to 8.0 min.", "Together these used 12 vCPU-hours.", "Its runs, timed or not, include those on the perfect crystal, but not any shared ones behind its element's energy."]}}